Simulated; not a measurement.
{"formula": "Na2BiScS4", "space_group": "P2/m", "property": "band gap", "method": {"name": "HSE06, without phonons or spin–orbit coupling, but for the values that name the coupling", "program": "dft", "known_error": "In our tests on 56 compounds of Tl, Pb or Bi, HSE06 without spin–orbit coupling missed the measured gap by 0.5 eV on average, and was usually too wide."}, "notes": ["The change that spin–orbit coupling makes to the gap is from HSE06 made self-consistent with it.", "In our tests on 16 gaps under 4 eV, HSE06 with the coupling was 0.2 eV narrower than measured on average, and it can be 1 eV narrower in an ionic crystal.", "Coordinates of k are in the reciprocal axes of the conventional cell."], "structure": {"cell": {"a": 6.835, "b": 3.898, "c": 6.996, "beta": 108.68}, "sites": [["Na", "1a", 0, 0, 0], ["Na", "1e", 0.5, 0.5, 0], ["Bi", "1f", 0, 0.5, 0.5], ["Sc", "1g", 0.5, 0, 0.5], ["S", "2m", 0.2635, 0, 0.7309], ["S", "2n", 0.2757, 0.5, 0.2799]], "relaxed_in": "r²SCAN", "starting_structure": "a calculated one from the Alexandria database"}, "values": {"band_gap_eV": 2.71, "gap_type": "indirect", "valence_top_at": "zone-boundary point k = (0.5, 0, 0)", "conduction_bottom_at": "Γ", "least_direct_gap_eV": 2.87, "least_direct_gap_at": "zone-boundary point k = (0.5, 0, 0)", "band_gap_with_spin_orbit_eV": 2.22, "least_direct_gap_with_spin_orbit_eV": 2.31}, "ground_state": {"method": "r²SCAN", "program": "dft", "energy_above_hull_meV_per_atom": 19, "band_gap_eV": 2.07, "band_gap_with_spin_orbit_eV": 1.91, "magnetic_order": "none"}, "run_times": {"this_property": ["HSE06 single point with band energies, 2 runs (8 atoms): 8 s (30 k-points, bands at 1 k-point) and 17 s (54 k-points, bands at 7 k-points) on 16 vCPUs (Intel Xeon).", "HSE06+SOC single point with band energies (8 atoms, 30 k-points, bands at 1 k-point): 46 s on 16 vCPUs (Intel Xeon).", "Together these used 19 vCPU-minutes."]}}